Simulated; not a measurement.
{"material": "amorphous Y₀.₇Lu₀.₃O₁.₅ on GaN", "family": "amorphous insulators on GaN and silicon carbide", "design": {"channel": "GaN", "host": "Y", "guest": "Lu", "share": 0.3, "nitrogen": 0}, "what": "one cell of amorphous Y₀.₇Lu₀.₃O₁.₅", "formula": "Lu12Y28O60", "method": "Quenched from the melt with the learned potential PET-MAD, which also gave the vibrations, and relaxed with its cell in r²SCAN (our DFT code). The gap with vibrations is from one snapshot, so its difference from the gap at rest is noisy. A gap is at Γ. It passes over one filled level for every 20 anions, and up to as many empty ones that are spread over fewer than ten atoms. The optical permittivity is from r²SCAN in VASP.", "check_against_measurements": {"summary": "Barriers for holes were compared with 18 photoemission values from three groups, mostly of simple oxides on GaN. A change of insulator within one group's values was 0.63 eV off, against 1.03 eV for predicting no change, but among the metal oxides alone it was hardly better than predicting no change. Barriers for electrons failed the same check (1.6 eV off, no better than no change), and oxynitrides, the interface's own dipole and the other properties are unchecked.", "properties": {"barrier for holes": {"bar": "missed, with an error in a change of 0.63 eV, where 0.5 was allowed and predicting no change gives 1.03", "least_change_taken_as_resolved": "0.65 eV"}}, "failed": {"barrier for electrons": "an error in a change of 1.63 eV, against a bar of 0.50 and 1.60 for predicting no change"}}, "known_limit": "Against 12 measured cases on GaN and SiC, ten of this method's conduction edges were within about 0.8 eV, as often high as low. MgO's was about 3 eV too low, and that of an oxide of Al and Ti 1.5 eV too high. So a change in the barrier for electrons between insulators was no better than predicting none.", "caveats": ["By our own rule, a cell is partly crystallised if its cations' strongest Bragg peak is over half a perfect crystal's. Glassy ones have 0.15 to 0.4 of it, and some lie between.", "The hybrid's gaps of these glasses can miss those of real films by about 2 eV either way. Silica's is 9.9 eV against a measured 8.9 (Afanas'ev and Stesmans, 2000), and MgO's barriers on GaN are 2.3 eV for holes and 0.1 for electrons, against a measured 1.2 and 2.8 (Supardan and colleagues, 2019)."], "quench_ps": 13.8, "partly_crystallised": false, "density_g_cm3": 6.327, "optical_permittivity_zz": 3.732, "gap_ev": {"r2scan": 4.356, "hse06": 5.392, "dielectric_dependent_pbe0": 6.289, "dielectric_dependent_pbe0_with_vibrations": 6.01}, "cations": {"Lu": {"anions_around": 6.0, "median_bond_angstrom": 2.217}, "Y": {"anions_around": 6.25, "median_bond_angstrom": 2.286}}, "largest_force_left_ev_angstrom": 0.016, "structure_from_learned_potential": {"lattice_angstrom": [[11.367, 0.0, 0.0], [0.0, 11.367, 0.0], [0.0, 0.0, 11.367]], "sites_fractional": [["Y", 0.4542, 0.7521, 0.6435], ["Y", 0.3545, 0.7233, 0.9585], ["O", 0.9961, 0.2964, 0.7442], ["Lu", 0.4874, 0.1944, 0.5827], ["Lu", 0.8099, 0.2311, 0.718], ["O", 0.4541, 0.0675, 0.9496], ["Y", 0.1685, 0.7351, 0.73], ["Lu", 0.8227, 0.1604, 0.0739], ["O", 0.4606, 0.3827, 0.9444], ["O", 0.6324, 0.1776, 0.1044], ["Y", 0.3274, 0.0899, 0.1031], ["O", 0.9691, 0.9214, 0.2332], ["Y", 0.0001, 0.8085, 0.3758], ["Lu", 0.7547, 0.9897, 0.3533], ["O", 0.207, 0.0468, 0.9602], ["O", 0.3207, 0.506, 0.3685], ["O", 0.4104, 0.2225, 0.7547], ["Y", 0.9433, 0.5312, 0.4388], ["O", 0.7088, 0.3507, 0.8224], ["O", 0.7296, 0.8459, 0.9852], ["Y", 0.603, 0.98, 0.0429], ["Y", 0.6817, 0.9598, 0.6459], ["Y", 0.8659, 0.9306, 0.8784], ["O", 0.1449, 0.0969, 0.7144], ["O", 0.3398, 0.8025, 0.3357], ["O", 0.9631, 0.5661, 0.8557], ["O", 0.6363, 0.1459, 0.6875], ["O", 0.485, 0.8183, 0.0645], ["Y", 0.3939, 0.425, 0.7667], ["O", 0.4534, 0.0252, 0.2433], ["Y", 0.5672, 0.2181, 0.8867], ["O", 0.4666, 0.6332, 0.8045], ["Lu", 0.0488, 0.0964, 0.317], ["O", 0.1851, 0.3431, 0.9119], ["Lu", 0.5041, 0.8333, 0.2556], ["Y", 0.0662, 0.6369, 0.0108], ["Y", 0.2557, 0.6505, 0.2466], ["Y", 0.3344, 0.0326, 0.7834], ["O", 0.8989, 0.3175, 0.0164], ["Y", 0.1174, 0.2502, 0.5808], ["O", 0.8744, 0.4095, 0.3167], ["O", 0.1019, 0.6415, 0.3769], ["Y", 0.2972, 0.983, 0.4089], ["Y", 0.4948, 0.4684, 0.4321], ["Lu", 0.0888, 0.9289, 0.0816], ["Y", 0.8116, 0.7391, 0.1292], ["O", 0.9671, 0.0588, 0.9933], ["O", 0.6549, 0.1423, 0.4137], ["O", 0.8569, 0.1336, 0.2631], ["O", 0.5941, 0.3979, 0.2831], ["O", 0.7896, 0.354, 0.5762], ["O", 0.8579, 0.048, 0.7167], ["O", 0.2014, 0.1616, 0.4284], ["O", 0.2321, 0.4113, 0.656], ["O", 0.8597, 0.898, 0.4863], ["O", 0.3046, 0.8402, 0.8053], ["O", 0.6881, 0.8907, 0.215], ["Y", 0.8126, 0.2605, 0.4113], ["Lu", 0.6796, 0.4832, 0.6552], ["O", 0.1541, 0.5014, 0.1401], ["O", 0.3903, 0.0269, 0.5818], ["Y", 0.6987, 0.7105, 0.4376], ["O", 0.9107, 0.5649, 0.0939], ["O", 0.7293, 0.0804, 0.9242], ["O", 0.8549, 0.6862, 0.324], ["O", 0.1994, 0.7631, 0.0849], ["Y", 0.245, 0.3176, 0.327], ["Y", 0.0018, 0.9883, 0.6096], ["O", 0.0982, 0.2476, 0.2167], ["O", 0.6846, 0.6072, 0.031], ["O", 0.6153, 0.8794, 0.4682], ["O", 0.196, 0.0108, 0.2212], ["O", 0.356, 0.2729, 0.1658], ["O", 0.0081, 0.8359, 0.7356], ["O", 0.5677, 0.6163, 0.5505], ["O", 0.7401, 0.5892, 0.7922], ["O", 0.0525, 0.5904, 0.6311], ["O", 0.2858, 0.6919, 0.591], ["Lu", 0.8897, 0.6767, 0.712], ["Y", 0.0827, 0.1772, 0.8868], ["O", 0.2079, 0.5998, 0.8699], ["O", 0.9606, 0.1578, 0.496], ["O", 0.0975, 0.3973, 0.4492], ["O", 0.8097, 0.603, 0.5587], ["Y", 0.6357, 0.7312, 0.8655], ["O", 0.9631, 0.8005, 0.0093], ["Y", 0.5362, 0.2124, 0.2696], ["Lu", 0.2029, 0.5449, 0.5158], ["Y", 0.5605, 0.5308, 0.1485], ["Lu", 0.0945, 0.4546, 0.7827], ["O", 0.3813, 0.5768, 0.1021], ["O", 0.4231, 0.2798, 0.4191], ["O", 0.5463, 0.8768, 0.7536], ["O", 0.1166, 0.9354, 0.4605], ["Lu", 0.3003, 0.4081, 0.045], ["O", 0.7698, 0.8168, 0.7456], ["O", 0.574, 0.6547, 0.2931], ["Y", 0.808, 0.481, 0.94], ["Y", 0.9895, 0.3978, 0.168], ["O", 0.514, 0.395, 0.6175]]}, "structure_after_r2scan": {"lattice_angstrom": [[11.67, 0.243, 0.081], [0.243, 11.215, 0.163], [0.081, 0.163, 11.135]], "sites_fractional": [["Y", 0.4677, 0.7944, 0.6499], ["Y", 0.3488, 0.7246, 0.9443], ["O", 0.9892, 0.3092, 0.739], ["Lu", 0.5088, 0.0909, 0.5313], ["Lu", 0.8221, 0.2353, 0.6783], ["O", 0.4232, 0.1086, 0.9184], ["Y", 0.1783, 0.7528, 0.6861], ["Lu", 0.8073, 0.1856, 0.0806], ["O", 0.4245, 0.3855, 0.8837], ["O", 0.6656, 0.3025, 0.1428], ["Y", 0.3068, 0.1049, 0.0893], ["O", 0.9767, 0.9416, 0.2957], ["Y", 0.0054, 0.786, 0.4166], ["Lu", 0.7916, 0.9969, 0.3644], ["O", 0.1853, 0.0383, 0.9692], ["O", 0.321, 0.4865, 0.3626], ["O", 0.4146, 0.1758, 0.6723], ["Y", 0.92, 0.5067, 0.4513], ["O", 0.7174, 0.3478, 0.7954], ["O", 0.7118, 0.8388, 0.0318], ["Y", 0.5609, 0.9823, 0.9757], ["Y", 0.7142, 0.9574, 0.6801], ["Y", 0.8529, 0.9303, 0.9347], ["O", 0.1351, 0.1004, 0.7219], ["O", 0.365, 0.8045, 0.312], ["O", 0.9704, 0.5616, 0.8471], ["O", 0.6562, 0.1447, 0.6535], ["O", 0.4862, 0.8034, 0.0357], ["Y", 0.3784, 0.5049, 0.7354], ["O", 0.4822, 0.0223, 0.1585], ["Y", 0.5348, 0.2536, 0.7874], ["O", 0.4772, 0.6532, 0.8098], ["Lu", 0.0372, 0.122, 0.3244], ["O", 0.1656, 0.3212, 0.9353], ["Lu", 0.5224, 0.8273, 0.2206], ["Y", 0.0628, 0.6543, 0.9951], ["Y", 0.2686, 0.6503, 0.2269], ["Y", 0.3141, 0.0421, 0.7693], ["O", 0.9202, 0.311, 0.0085], ["Y", 0.109, 0.2534, 0.5872], ["O", 0.8763, 0.4145, 0.2944], ["O", 0.1263, 0.6564, 0.3491], ["Y", 0.2791, 0.965, 0.4105], ["Y", 0.4849, 0.5245, 0.4481], ["Lu", 0.0861, 0.9301, 0.1078], ["Y", 0.8076, 0.7085, 0.155], ["O", 0.9559, 0.0593, 0.0325], ["O", 0.649, 0.1274, 0.3847], ["O", 0.8543, 0.1556, 0.2662], ["O", 0.5662, 0.3847, 0.3403], ["O", 0.7887, 0.3777, 0.5369], ["O", 0.8756, 0.0606, 0.765], ["O", 0.1787, 0.1444, 0.4435], ["O", 0.2177, 0.4122, 0.6516], ["O", 0.8553, 0.8916, 0.5289], ["O", 0.3079, 0.8419, 0.7853], ["O", 0.6993, 0.8633, 0.2855], ["Y", 0.7447, 0.301, 0.3611], ["Lu", 0.6823, 0.4969, 0.6564], ["O", 0.16, 0.5175, 0.1145], ["O", 0.3781, 0.9598, 0.5766], ["Y", 0.7016, 0.7377, 0.4491], ["O", 0.9195, 0.5622, 0.0795], ["O", 0.7132, 0.0819, 0.9642], ["O", 0.8665, 0.6772, 0.345], ["O", 0.1994, 0.7687, 0.0724], ["Y", 0.2626, 0.2928, 0.3342], ["Y", 0.0038, 0.9876, 0.639], ["O", 0.1253, 0.2505, 0.2134], ["O", 0.689, 0.5823, 0.0471], ["O", 0.6077, 0.9004, 0.5355], ["O", 0.1956, 0.0132, 0.2313], ["O", 0.367, 0.282, 0.1566], ["O", 0.0221, 0.8233, 0.7707], ["O", 0.5753, 0.6464, 0.5608], ["O", 0.744, 0.5909, 0.8003], ["O", 0.0458, 0.6345, 0.587], ["O", 0.3236, 0.6436, 0.5879], ["Lu", 0.8957, 0.6856, 0.7182], ["Y", 0.0504, 0.1718, 0.8992], ["O", 0.22, 0.5932, 0.8523], ["O", 0.949, 0.1509, 0.5213], ["O", 0.0932, 0.3944, 0.4386], ["O", 0.807, 0.6164, 0.5696], ["Y", 0.637, 0.7206, 0.8971], ["O", 0.9534, 0.8045, 0.0595], ["Y", 0.5291, 0.1917, 0.2415], ["Lu", 0.1918, 0.541, 0.4955], ["Y", 0.5684, 0.4928, 0.1613], ["Lu", 0.1055, 0.4417, 0.7993], ["O", 0.398, 0.5629, 0.0928], ["O", 0.4004, 0.147, 0.3799], ["O", 0.5613, 0.8976, 0.7916], ["O", 0.1351, 0.88, 0.5275], ["Lu", 0.3027, 0.4127, 0.0257], ["O", 0.7838, 0.8172, 0.7966], ["O", 0.5832, 0.6409, 0.2961], ["Y", 0.815, 0.47, 0.9363], ["Y", 0.0115, 0.4025, 0.1577], ["O", 0.5153, 0.4187, 0.6292]]}, "run_times": ["r²SCAN and HSE06 on the channel's crystal in our DFT code (4 atoms): 11 s on 16 vCPUs (Intel Xeon).", "melt, quench and vibrations of the glass with PET-MAD, 6 runs (100 atoms): 2,260 to 3,544 s each on 4 vCPUs (AMD EPYC).", "r²SCAN relaxation of the glass in our DFT code, 6 runs (100 atoms): 144 to 1,182 s each on 16 vCPUs (AMD EPYC, Intel Xeon).", "levels of the glass in our DFT code, once with HSE06 and twice with dielectric-dependent PBE0, 6 runs (100 atoms): 409 to 919 s each on 16 vCPUs (AMD EPYC, Intel Xeon).", "melt and quench of the insulator on the channel with PET-MAD, 10 runs (277 atoms): 638 to 1,367 s each on 16 vCPUs (AMD EPYC, Intel Xeon).", "r²SCAN relaxation of the stack in our DFT code, 10 runs (367 atoms): 310 to 1,149 s each on 16 vCPUs (AMD EPYC, Intel Xeon)."]}